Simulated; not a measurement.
{"formula": "LaCuO2", "space_group": "R-3m", "property": "relaxed structure and ground state", "method": {"name": "r²SCAN", "program": "dft", "in_general": "The crystal is relaxed with density functional theory in a plane-wave PAW code, using r²SCAN, a meta-GGA functional, with spin. DFT starts from a learned potential's guess (PET-MAD or PET-OMat) where that lies near the starting structure, and from the starting structure too where the guess goes far. A few collinear magnetic orders are tried wherever a moment survives, and the relaxation keeps the starting symmetry unless such an order lowers it. All this is at 0 K, for perfectly ordered crystals, without zero-point energy, spin–orbit coupling, a Hubbard U or long-range dispersion forces.", "caveats": ["r²SCAN binds monovalent Cu in oxides too weakly against divalent Cu and the metal, by about 0.1 eV for each Cu atom in our test against measurement. So it makes Cu₂O unstable against CuO and Cu, though the real one is stable."]}, "notes": ["r²SCAN binds monovalent Cu in oxides too weakly against divalent Cu and the metal, by about 0.1 eV for each Cu atom in our test against measurement. So it makes Cu₂O unstable against CuO and Cu, though the real one is stable."], "structure": {"cell": {"a": 3.852, "c": 16.89}, "sites": [["La", "3a", 0, 0, 0], ["Cu", "3b", 0, 0, 0.5], ["O", "6c", 0, 0, 0.3937]], "relaxed_in": "r²SCAN", "starting_structure": "a measured one from the Crystallography Open Database", "before_relaxation": {"space_group": "R-3m", "cell": {"a": 3.83, "c": 17.1}, "sites": [["La", "3a", 0, 0, 0], ["Cu", "3b", 0, 0, 0.5], ["O", "6c", 0, 0, 0.392]]}}, "values": {"volume_Å3_per_atom": 18.09, "density_g_per_cm3": 5.38, "formation_energy_eV_per_atom": -2.496, "cohesive_energy_eV_per_atom": 5.87, "band_gap_eV": 2.74, "least_direct_gap_eV": 2.75, "magnetic_order": "none"}, "measured": ["Measured at an unlisted temperature: a = 3.830 Å and c = 17.100 Å (Haas and Kordes, Zeitschrift für Kristallographie 129, 259, 1969; COD 9008169). The relaxed volume is 0.1% smaller. In the measured cell, the relaxed fractional coordinates put every atom within 0.03 Å of its measured place."], "notes_on_the_results": {"notes": ["Relaxed LaCuO₂: space group R-3m, 4 atoms in the primitive cell, 18.09 Å³ per atom, 5.38 g/cm³", "Neighbours: La has 6 O at 2.45 Å. Cu has 2 O at 1.79 Å (180° apart). O has 1 Cu at 1.79 Å and 3 La at 2.45 Å. The shortest La–Cu distance is 3.59 Å, La–La 3.85 Å and Cu–Cu 3.85 Å.", "Formation energy: −2.496 eV per atom, from double hcp La (space group P6_3/mmc), fcc Cu (space group Fm-3m) and O₂ molecules.", "Magnetism: no moments survive from a start with parallel spins.", "Band gap (r²SCAN): 2.74 eV, indirect, from the zone-boundary point k = (0, 0, 1.5) to the zone-boundary point k = (0.5, 0, 0.5). The least direct gap is 2.75 eV, at the zone-boundary point k = (0.5, 0, 0.5). Here k is in the reciprocal axes of the conventional cell."]}, "run_times": {"this_calculation": ["r²SCAN single point, 2 runs (4 atoms): 3 s (675 k-points) and 7 s (196 k-points, spin-polarised) on 4 vCPUs (AMD EPYC).", "r²SCAN relaxation (4 atoms, 196 k-points, 6 steps): 16 s on 4 vCPUs (AMD EPYC).", "r²SCAN single point with band energies, 2 runs (4 atoms, 196 k-points): 3 s (bands at 100 k-points) and 3 s (bands at 8 k-points) on 4 vCPUs (AMD EPYC).", "Together these used 2.1 vCPU-minutes."]}}